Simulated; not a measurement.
{"formula": "SrFeC", "space_group": "P4/nmm", "property": "magnetocrystalline anisotropy and orbital moments", "method": {"name": "r²SCAN with spin–orbit coupling, by second variation with a local stand-in for r²SCAN's exchange–correlation kernel in the spins' response", "program": "dft", "known_error": "On 20 ferromagnetic metals in our tests, given their measured structures and orders, it had the measured easy direction for 15 and the anisotropy constant within a factor of two for 10, but another order can reverse its sign."}, "notes": ["In the calculated order, spins are opposed in all of the Fe–Fe pairs at 2.49 Å and in none at 3.53 Å. The real crystal's pattern can be another.", "Orbital moments are means over a site's atoms, within atomic spheres, in second variation, and positive where parallel to the atom's spin.", "The finest k-mesh has 11,664 points, with 70 empty bands and a smearing of 0.1 eV.", "The anisotropy is for 0 K, and includes the dipolar energy. We haven't tested the orbital moments against measurements.", "The remaining notes are on the crystal's structure and ground state.", "r²SCAN puts the magnetic metals Cr, Fe and Co too low in energy beside many of their compounds, so one that has been made can seem unstable, most of all where that element is among its competing phases.", "r²SCAN+rVV10 can give a metal moments that are too large, or that the real one lacks, and can choose the wrong order."], "structure": {"origin_choice": 2, "cell": {"a": 3.528, "c": 8.724}, "sites": [["Sr", "2c", 0.25, 0.25, 0.29], ["Fe", "2a", 0.75, 0.25, 0], ["C", "2c", 0.25, 0.25, 0.9048]], "relaxed_in": "r²SCAN+rVV10", "starting_structure": "a calculated one from the Open Quantum Materials Database"}, "values": {"anisotropy_constant_MJ_per_m3": 0.12, "anisotropy_energy_meV_per_magnetic_atom": 0.04, "easy_axis": "c", "direction_is_clear_of_the_k_point_error": true, "orbital_moments_μB": {"spins along c": {"Fe": 0.015}, "spins along a": {"Fe": 0.041}}}, "ground_state": {"method": "r²SCAN+rVV10", "program": "dft", "energy_above_hull_meV_per_atom": 168, "magnetic_order": "antiferromagnetic"}, "notes_on_the_results": {"notes": ["Spin–orbit coupling is added to the collinear state by second variation. In r²SCAN the spin moments within atomic spheres are Fe ±1.49 μB.", "The easy axis is c. Spins at right angles to it, along a, cost 0.040 meV per magnetic atom more, so K = 0.118 MJ/m³, to within about 0.018 from the k-points and their smearing.", "In meV per magnetic atom, the energy along a less that along c is made of +0.0208 from spin–orbit coupling in second variation and +0.0192 from the dipolar fields of every atom's moment (without a sample's shape). Half the change in each element's spin–orbit energy is Sr +0.0134, Fe +0.0054, C +0.0006. That splits what two elements cause together equally between them, and would add up to the first part if second order were exact."]}, "run_times": {"this_property": ["r²SCAN single point with force-theorem magnetic anisotropy (6 atoms, 432 k-points, spin-polarised): 82 s on 4 vCPUs (AMD EPYC).", "r²SCAN single point with force-theorem magnetic anisotropy, 2 runs (6 atoms, 432 k-points, spin-polarised): 80 s (3,456-point k-mesh for the non-self-consistent bands) and 2.9 min (11,664-point k-mesh for the non-self-consistent bands) on 16 vCPUs (AMD EPYC).", "pymatgen, Ewald sums of magnetic dipoles: 1 s on 4 vCPUs (AMD EPYC).", "Together these used 72 vCPU-minutes."]}}